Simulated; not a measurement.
{"formula": "Na2LuMoO4(PO4)", "space_group": "Ibca", "property": "point defect", "of": {"defect": "Mg on Na's site"}, "method": {"name": "HSE06 supercell at one k-point, with the atoms held where r²SCAN left them after a search in PBEsol, and corrected for its size", "program": "VASP 6.6.1, with our DFT code for the band gap and the permittivities, and pydefect 0.10.1 for the correction"}, "notes": ["Charges from +1 to −1 were calculated, in a supercell of 104 atoms whose images lie 11.3 Å apart. There, at one mean-value k-point, away from Γ, VASP relaxed eleven defect structures with PBEsol, and then, with r²SCAN, the best at each charge that the defect held. A relaxation stops, often at its first step in the second functional, once it is predicted to gain under 4 meV more in the first or 8 meV in the second, and that gain is counted. One that runs out of steps may have up to 50 meV left. The size correction (after Kumagai and Oba) uses a static permittivity of 6 to 26 by axis.", "Only the nearest neighbours are listed, so longer bonds may be left out.", "In such a compound of Mo, HSE06's gap may be too wide as well as too narrow, and the levels' depths err with it.", "The remaining notes are on the crystal's structure and ground state.", "In a wide-gap oxide of Ti, V, Nb, Ta, Mo or W, the gap in r²SCAN is typically 0 to 15% below the measured edge of absorption, by our tests."], "structure": {"cell": {"a": 6.772, "b": 11.962, "c": 17.936}, "sites": [["Na", "16f", 0.0077, 0.0588, 0.1536], ["Lu", "8d", 0.25, 0.3207, 0], ["Mo", "8e", 0, 0.25, 0.3239], ["P", "8d", 0.25, 0.0676, 0], ["O", "16f", 0.0387, 0.1296, 0.7701], ["O", "16f", 0.0728, 0.1482, 0.0069], ["O", "16f", 0.214, 0.2278, 0.3802], ["O", "16f", 0.2402, 0.009, 0.5684]], "relaxed_in": "r²SCAN", "starting_structure": "a calculated one from the Materials Project"}, "values": {"host_band_gap_eV": 5.71, "stable_charges": [1, 0], "further_charges_may_be_stable": true, "transition_levels": [{"charges": "+1/0", "above_valence_band_eV": 4.42, "below_conduction_band_eV": 1.29}]}, "ground_state": {"method": "r²SCAN", "program": "our DFT code", "energy_above_hull_meV_per_atom": 19, "magnetic_order": "none"}, "notes_on_the_results": {"notes": ["VASP then ran HSE06 on two of the defect's structures and on the perfect cell, with the atoms held. Those are the states that were stable in r²SCAN or might become so, and the hybrid hasn't tested any other charge. The valence-band top is the perfect cell's highest level, moved by r²SCAN's step from its k-point to the true top, and the gap of 5.7 eV is HSE06's by our DFT code.", "As the Fermi level rises through the gap, the defect's charge goes from +1 to 0. (+1/0) lies 4.42 eV above the valence-band top and 1.29 eV below the conduction-band bottom. No negative state was found to be stable in the gap (but no starting structure put a second electron into the first one's distortion).", "Counting from the valence-band top, the study from r²SCAN's energies, in the same gap, has (+1/0) at 3.47 eV. That study's energy at a charge of 0 isn't plain r²SCAN's, whose self-interaction tends to spread a carrier. The trapped electron's energy is taken from its orbital, as calculated in the same structure without that carrier.", "At a charge of +1, it has 4 O at 2.02 to 2.12 Å, where Na had 4 O at 2.28 to 2.66 Å. At a charge of 0, with one unpaired electron and 85% of the atoms' spin on one Mo, it has 5 O at 2.00 to 2.08 Å, where Na had 4 O at 2.28 to 2.66 Å (of which 1 O is now 3.78 Å away), and lies 1.3 Å off the site, and 2 O atoms have moved 0.8 to 1.0 Å towards the defect's site.", "With self-interaction taken out, the study in r²SCAN traps an electron 2.25 eV from the conduction-band bottom, at a charge of 0. Methods can differ by half an eV or more on such a carrier, even on one structure.", "At a charge of −1 the extra electrons spread widely from each of the search's usual starting structures that settled in PBEsol, whose conduction band lies too low. So four distorted starting structures were relaxed again at a k-point where that band lies 0.07 eV higher. The lowest structure that kept those electrons localised was relaxed in r²SCAN at the usual k-point, and kept them there too."], "on_the_method": {"known_error": "Twenty donors' levels were 0.13 eV from measured ones on average, but the eight deeper than 0.1 eV were 0.3 off and the worst 1.2."}}, "run_times": {"this_property": ["Our DFT code, r²SCAN single point (52 atoms, 16 k-points): 37 s on 4 vCPUs (Intel Xeon).", "Our DFT code, HSE06 single point with band energies (52 atoms, 16 k-points, bands at 2 k-points): 4.6 min on 32 vCPUs (Intel Xeon).", "Our DFT code, r²SCAN single point with band energies (52 atoms, 45 k-points, bands at 4 k-points): 22 s on 16 vCPUs (Intel Xeon).", "Our DFT code, r²SCAN DFPT Γ-point phonons, permittivity and Born charges with their ground state (52 atoms, 16 k-points, further k-points of its own for the field's response): 9.2 min on 16 vCPUs (Intel Xeon).", "pydefect, finite-size charge corrections, 18 runs: 2 to 6 s each on 4 vCPUs, summing to 48 s.", "Its runs, timed or not, include those on the perfect crystal, and the semilocal search for the defect's structures."]}}